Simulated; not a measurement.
{"formula": "LiZr2Cd5", "space_group": "I4/mmm", "property": "electric field gradients and quadrupole couplings", "method": {"name": "r²SCAN", "program": "dft", "known_error": "In our tests on 74 crystals, none a known magnet or with a U, 83 quadrupole couplings lay typically 10% from the measured ones, but small ones can be far off, and in four salts with nearly degenerate d orbitals Fe's Mössbauer splittings were mostly 1.6 to 3 times too large."}, "notes": ["The gradients are for atoms at rest. Vzz is the tensor's principal value of largest size. A coupling is the size of eQVzz/h, for the isotope's tabulated quadrupole moment Q (Stone, IAEA, INDC(NDS)-0833, 2021). A site's number counts its element's sites in the structure's order.", "The gradients are those of the magnetic state, whose order, uneven filling of the orbitals or slight distortion can give a site a gradient or an asymmetry that the structure's symmetry forbids. Where it makes a site's atoms differ, the largest is given. An NQR line leaves out the hyperfine field of that order, which would split it."], "caution": "Some of these results are doubtful; see the notes after them.", "structure": {"cell": {"a": 4.435, "c": 16.609}, "sites": [["Li", "2a", 0, 0, 0], ["Zr", "4e", 0, 0, 0.2518], ["Cd", "2b", 0, 0, 0.5], ["Cd", "8g", 0, 0.5, 0.1186]], "relaxed_in": "r²SCAN", "starting_structure": "a calculated one from the Alexandria database"}, "values": {"sites": {"Li": {"Vzz_1e21_V_per_m2": 0.01}, "Zr": {"Vzz_1e21_V_per_m2": 3.94, "asymmetry": 0.02, "isotope": "91Zr", "quadrupole_coupling_size_MHz": 16.8, "highest_NQR_line_MHz": 5.03}, "Cd1": {"Vzz_1e21_V_per_m2": 0.78, "asymmetry": 0.07}, "Cd2": {"Vzz_1e21_V_per_m2": -2.9, "asymmetry": 0.02}}}, "ground_state": {"method": "r²SCAN", "program": "dft", "energy_above_hull_meV_per_atom": 0, "magnetic_order": "antiferromagnetic", "kind_of_order_is_decided_in_this_method": false}, "notes_on_the_results": {"notes": ["At Zr, Cd1 and Cd2, a coarser mesh of k-points may change the gradient by up to a quarter, or by 0.04 × 10²¹ V/m² where it is small.", "At Li the asymmetry comes out as 0.05, with Vzz along c, and 7Li's coupling and highest NQR line as 0.012 and 0.006 MHz. Only Vzz is given as a value, and it shows only that the gradient is near zero, since in a metal so small a one may be mostly the k-mesh's noise.", "The remaining notes are on the crystal's structure and ground state.", "The magnetic order is undecided, since the lowest states are too close to rank with confidence. DFT often gives a metal weak moments that the real one lacks, so this one's may not be real.", "In its magnetic order, a distortion shifts atoms by up to 0.01 Å, which is averaged out in the structure that is given."]}, "run_times": {"this_property": ["r²SCAN single point with electric field gradients, 2 runs (16 atoms, spin-polarised): 77 s (288 k-points) and 1.8 min (588 k-points) on 16 vCPUs (Intel Xeon)."]}}